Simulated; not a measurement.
{"formula": "YbS", "space_group": "Fm-3m", "property": "the elastic constants, and the bulk, shear and Young's moduli", "method": {"name": "small strains, starting from the crystal as relaxed in optB86b-vdW", "program": "VASP 6.6.1", "run_in": "optB86b-vdW", "as_run": ["VASP strained the relaxed crystal, in optB86b-vdW."], "in_general": "The cell is strained slightly along each independent direction, its atoms are relaxed, and the elastic constants are read from the stresses, in the ground state's own method and magnetic order. The moduli are Hill's means for a dense polycrystal at 0 K. They say how a perfect crystal gives at first, and nothing of when it yields or breaks. Our DFT code, VASP or ABINIT gives the forces and stresses, and our own scripts fit the constants to them. Outside our DFT code they also relax the atoms, and they correct VASP's stress for its cutoff."}, "notes": ["VASP strained the relaxed crystal, in optB86b-vdW."], "structure": {"cell": {"a": 5.521}, "sites": [["Yb", "4a", 0, 0, 0], ["S", "4b", 0.5, 0.5, 0.5]], "relaxed_in": "optB86b-vdW", "starting_structure": "a measured one from the Crystallography Open Database"}, "values": {"bulk_modulus_in_GPa": 69, "shear_modulus_in_GPa": 55, "Young's_modulus_in_GPa": 130}, "notes_on_the_results": {"notes": ["Elastic constants in GPa (atoms relaxed under strains of about 2%): C₁₁ = 187, C₁₂ = 9.8, C₄₄ = 39.1.", "A polycrystal, by Hill's mean: bulk modulus 68.8 GPa, shear modulus 54.6 GPa, Young's modulus 130 GPa, Poisson's ratio 0.19."]}, "run_times": {"this_calculation": ["The learned potential PET-OMat, finite-difference Hessian to precondition DFT's relaxation, 2 runs (2 atoms): 1 s each on 4 vCPUs (AMD EPYC).", "VASP, optB86b-vdW relaxation in a fixed cell for the elastic constants, 2 runs (2 atoms, 21×21×21 k-mesh, 1 step): 3.1 to 3.4 min each on 16 vCPUs (AMD EPYC).", "Together these used 1.7 vCPU-hours."]}}